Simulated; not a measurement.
{"formula": "SnTa3S6", "space_group": "P6_3/mcm", "property": "orbital make-up of the electronic states", "method": {"name": "r²SCAN, with Löwdin's projections of the states", "program": "our DFT code", "known_error": "In our tests on 61 crystals, our DFT code and VASP agreed within 0.05 eV on a centre and 1 point on a share nine times in ten, but another choice of orbitals often changes a share by 10 to 60% of itself, and typically moves a centre by 0.1 eV, or by 0.3 for an early metal's d and 0.7 for a metal's p."}, "notes": ["Our DFT code projects the states on free atoms' orbitals, made orthogonal by Löwdin's method, and our own script averages over energy, so counts and shares are approximate.", "A shell's centre is the mean energy of the middle 80% of its filled states, over all its element's atoms, and its marks are the means around their 10% and 90% points. Its count includes its share of the bonds, so a formally empty shell has one too.", "Energies are from the Fermi level, and states are counted down to −17 eV. A shell may have gaps between its marks, so its centre is a mean and needn't be a level. Weight in a distant band can pull a mark far out, and the centre too.", "Densities of states are of both spins, and are converged to about 5%, except beside narrow peaks and in dips. Those at the Fermi level are averaged over about 0.1 eV, so beside a steep edge they take in its tail.", "The rest of the states lies in shells that aren't named, such as most elements' outer s, or in no orbital, as between the atoms. Most metals' empty p shells aren't projected on, so their neighbours' counts and shares take in part of that weight.", "These states are calculated without spin–orbit coupling, which would split Sn 5p and Ta 5d."], "structure": {"cell": {"a": 5.791, "c": 14.584}, "sites": [["Sn", "2b", 0, 0, 0], ["Ta", "2a", 0, 0, 0.25], ["Ta", "4c", "1/3", "2/3", 0.25], ["S", "12k", 0.3351, 0, 0.1436]], "relaxed_in": "r²SCAN", "starting_structure": "a calculated one from the Materials Project"}, "values": {"filled_shells": {"Sn 5s": {"electrons_per_atom": 1.9, "centre_eV": -5.99, "lower_mark_eV": -9.5, "upper_mark_eV": -1.5}, "Sn 5p": {"electrons_per_atom": 1.5, "centre_eV": null, "lower_mark_eV": null, "upper_mark_eV": -1.4}, "Ta 5d": {"electrons_per_atom": 4.0, "centre_eV": null, "lower_mark_eV": null, "upper_mark_eV": -0.4}, "S 3p": {"electrons_per_atom": 4.5, "centre_eV": -3.97, "lower_mark_eV": -6.2, "upper_mark_eV": -2.1}}, "states_at_the_fermi_level_per_eV_per_atom": 0.25, "mean_states_per_eV_per_atom_in_ranges_from_the_fermi_level": {"−1.5 to 0 eV": 0.39, "−0.3 to 0 eV": 0.33, "0 to 0.3 eV": 0.2, "0 to 1.5 eV": 0.085}, "shares_at_the_fermi_level_percent": {"Ta 5d": 75, "S 3p": 16, "Sn 5p": 4, "the rest": 5}, "states_at_the_fermi_level_per_eV_per_atom_of_its_element": {"Sn 5s": 0.011, "Sn 5p": 0.1, "Ta 5d": 0.63, "S 3p": 0.066}}, "ground_state": {"method": "r²SCAN", "program": "our DFT code", "energy_above_hull_meV_per_atom": 0, "magnetic_order": "none"}, "notes_on_the_results": {"notes": ["Part of Sn 5p lies far down, among the s bands, which pull its lower mark down to −13.8 eV, and can pull its centre too, which comes out at −5.46 eV, so neither is given as a value.", "Part of Ta 5d lies far down, among the s bands, which pull its lower mark down to −9.8 eV, and can pull its centre too, which comes out at −3.24 eV, so neither is given as a value.", "Within 1.5 eV of the Fermi level the density of states, per eV and atom and averaged over about 0.1 eV, is highest (0.80) at −0.55 eV. It stays above half of that from −0.83 to −0.23 eV. Unaveraged, it is under 0.002, as in a gap or a very light band, from about +0.88 to +1.13 eV."]}, "run_times": {"this_property": ["Our DFT code, r²SCAN single point with density of states (20 atoms, 147 k-points, 845-point k-mesh for the density of states): 25 s on 16 vCPUs (AMD EPYC)."]}}